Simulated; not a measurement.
{"formula": "WMoTe3Se", "space_group": "P3m1", "property": "phonon spectrum", "method": {"name": "harmonic phonons by finite displacements in r²SCAN+rVV10", "program": "The DFT code for the forces and phonopy 4.13 for the interpolation, with our own scripts for the force constants and sums", "known_error": "In our tests of r²SCAN on insulators without moments, the highest optical frequency at Γ, without any longitudinal shift, was typically 1.3% from the measured one (91 crystals) and the entropy at 298 K 1.2% (62), with nine in ten within about 6 and 4%, but one soft polar mode was 30% too low."}, "notes": ["The force constants are from frozen waves at 4 distinct wavevectors, on a superlattice that is at least 6 Å across.", "The LO–TO splitting is from Born charges and ε∞ found by perturbation theory with r²SCAN.", "The sums over the modes are given whether or not the crystal survives to each temperature, and leave out anharmonicity and thermal expansion.", "An instability between the calculated wavevectors could be missed, as could a weak one to a uniform strain.", "The Debye temperature is that of a Debye spectrum with the same mean frequency, and can lie far from the usual one, which rests on the sound waves.", "The dispersion's lines are in the reciprocal axes of the conventional cell, and run from Γ up to the wave that doubles the primitive cell. A point with * is interpolated, which is least sure for the lowest branches, and can make a real mode imaginary. At ζ = 0 the longitudinal modes have their shift for that direction. On a superlattice under 10 Å across, a low mode with * can be off by half or more, as one was in our test of HfVGe.", "The values leave out spin–orbit coupling.", "The remaining notes are on the crystal's structure and ground state.", "The ground state's two gaps alone don't show whether spin–orbit coupling has inverted the bands.", "With spin–orbit coupling a gap in r²SCAN+rVV10 is usually too narrow, unless the bands are inverted, so it needn't be nearer the real one than the gap without."], "caution": "Some of these results are doubtful; see the notes after them.", "structure": {"cell": {"a": 3.474, "c": 27.92}, "sites": [["W", "1a", 0, 0, 0], ["W", "1b", "1/3", "2/3", 0.2434], ["Mo", "1a", 0, 0, 0.5001], ["Mo", "1b", "1/3", "2/3", 0.7566], ["Te", "1a", 0, 0, 0.1781], ["Te", "1a", 0, 0, 0.3088], ["Te", "1a", 0, 0, 0.6914], ["Te", "1a", 0, 0, 0.8217], ["Te", "1b", "1/3", "2/3", 0.4349], ["Te", "1b", "1/3", "2/3", 0.5653], ["Se", "1b", "1/3", "2/3", 0.0576], ["Se", "1b", "1/3", "2/3", 0.9424]], "relaxed_in": "r²SCAN+rVV10", "starting_structure": "a calculated one from the Alexandria database"}, "values": {"has_imaginary_modes": false, "highest_frequency_cm-1": 296, "optical_frequencies_at_gamma_cm-1": [15, 15, 16, 16, 23, 23, 24, 26, 36, 120, 120, 121, 121, 125, 125, 165, 165, 176, 177, 183, 201, 201, 230, 230, 241, 241, 241, 241, 248, 249, 289, 294, 296], "frequencies_at_zone_boundary_cm-1": {"A": [8, 8, 9, 9, 13, 14, 20, 20, 22, 22, 32, 34, 120, 120, 121, 121, 125, 125, 165, 165, 176, 177, 183, 201, 201, 230, 230, 241, 241, 241, 241, 248, 250, 290, 295, 296], "M": [76, 78, 81, 84, 90, 102, 105, 106, 109, 112, 116, 126, 135, 137, 142, 155, 158, 162, 172, 172, 177, 179, 195, 199, 208, 212, 219, 220, 232, 239, 239, 246, 247, 250, 264, 264], "L": [76, 78, 81, 84, 90, 102, 105, 106, 108, 112, 116, 126, 135, 137, 142, 155, 158, 162, 172, 172, 177, 179, 195, 199, 208, 212, 219, 220, 232, 239, 239, 246, 247, 250, 264, 264]}, "dispersion_cm-1": {"(ζ, 0, 0)": {"ζ = 0": [0, 0, 0, 15, 15, 16, 16, 23, 23, 24, 26, 36, 120, 120, 121, 121, 125, 125, 165, 165, 175, 177, 183, 201, 203, 230, 230, 241, 241, 241, 247, 248, 249, 289, 294, 296], "ζ = 1/4*": [54, 57, 60, 63, 66, 67, 71, 72, 75, 90, 91, 92, 128, 129, 134, 146, 148, 153, 163, 164, 168, 171, 184, 200, 214, 214, 225, 233, 240, 240, 251, 252, 253, 262, 278, 278], "ζ = 1/2": [76, 78, 81, 84, 90, 102, 105, 106, 109, 112, 116, 126, 135, 137, 142, 155, 158, 162, 172, 172, 177, 179, 195, 199, 208, 212, 219, 220, 232, 239, 239, 246, 247, 250, 264, 264]}, "(ζ, ζ, 0)": {"ζ = 0": [0, 0, 0, 15, 15, 16, 16, 23, 23, 24, 26, 36, 120, 120, 121, 121, 125, 125, 165, 165, 175, 177, 183, 201, 203, 230, 230, 241, 241, 241, 247, 248, 249, 289, 294, 296], "ζ = 1/3*": [76, 96, 96, 105, 110, 112, 116, 116, 122, 123, 126, 126, 148, 148, 153, 154, 154, 157, 158, 161, 164, 188, 189, 191, 200, 215, 215, 218, 225, 236, 236, 249, 249, 251, 260, 261], "ζ = 1/2": [76, 78, 81, 84, 90, 102, 105, 106, 109, 112, 116, 126, 135, 137, 142, 155, 158, 162, 172, 172, 177, 179, 195, 199, 208, 212, 219, 220, 232, 239, 239, 246, 247, 250, 264, 264]}, "(0, 0, ζ)": {"ζ = 0": [0, 0, 0, 15, 15, 16, 16, 23, 23, 24, 26, 36, 120, 120, 121, 121, 125, 125, 165, 165, 175, 177, 183, 201, 201, 230, 230, 241, 241, 241, 241, 248, 249, 290, 295, 296], "ζ = 1/4*": [4, 4, 7, 12, 12, 19, 19, 20, 22, 22, 29, 35, 120, 120, 121, 121, 125, 125, 165, 165, 175, 177, 183, 201, 201, 230, 230, 241, 241, 241, 241, 248, 249, 290, 295, 296], "ζ = 1/2": [8, 8, 9, 9, 13, 14, 20, 20, 22, 22, 32, 34, 120, 120, 121, 121, 125, 125, 165, 165, 176, 177, 183, 201, 201, 230, 230, 241, 241, 241, 241, 248, 250, 290, 295, 296]}}, "density_of_states": {"bin_width_cm-1": 20, "percent_of_modes": [0, 2, 3, 7, 10, 9, 7, 10, 12, 6, 8, 9, 11, 5, 1]}, "mean_frequency_cm-1": 162, "mean_frequency_by_element_cm-1": {"W": 150, "Mo": 211, "Te": 142, "Se": 186}, "debye_temperature_of_the_mean_frequency_K": 311, "widest_gap_cm-1": 0, "zero_point_energy_meV_per_atom": 30.2, "vibrational_free_energy_meV_per_atom": {"50 K": 30, "100 K": 26, "200 K": 6, "298 K": -25, "600 K": -162, "1000 K": -404}, "vibrational_entropy_J_per_K_mol_atoms": {"50 K": 3.8, "100 K": 11.9, "200 K": 25.4, "298 K": 34.5, "600 K": 51.4, "1000 K": 64.0}, "isochoric_heat_capacity_J_per_K_mol_atoms": {"50 K": 7.4, "100 K": 16.1, "200 K": 22.0, "298 K": 23.5, "600 K": 24.6, "1000 K": 24.8}, "isochoric_specific_heat_at_298_K_J_per_g_K": 0.19, "mean_on_site_force_constant_N_per_m": {"W": 299, "Mo": 283, "Te": 174, "Se": 176}, "rms_displacement_along_one_axis_at_298_K_Å": {"W": 0.073, "Mo": 0.073, "Te": 0.078, "Se": 0.079}, "rms_displacement_along_one_axis_at_0_K_Å": {"W": 0.029, "Mo": 0.033, "Te": 0.034, "Se": 0.037}, "rms_displacement_by_axis_at_298_K_Å": {"W": {"c": 0.069, "perpendicular to c": 0.074}, "Mo": {"c": 0.068, "perpendicular to c": 0.076}, "Te": {"c": 0.075, "perpendicular to c": 0.079}, "Se": {"c": 0.075, "perpendicular to c": 0.081}}}, "ground_state": {"method": "r²SCAN+rVV10", "program": "dft", "energy_above_hull_meV_per_atom": 34, "magnetic_order": "none"}, "notes_on_the_results": {"notes": ["The optical frequencies at Γ are without the shift of the longitudinal modes, which takes none above the highest.", "The zone's boundary is listed only where a wave doubles the cell. The softest mode there has 61% of its kinetic energy on Te, 24% on W and 12% on Mo, and moves the atoms mostly perpendicular to c.", "The spectrum has no gap wider than 6 cm⁻¹.", "The displacements are rough, since they rest on long waves that slide layers, chains or molecules past one another.", "The remaining notes are on the crystal's structure and ground state.", "In r²SCAN+rVV10, a gap as narrow as this crystal's is often half the real one, or less."]}, "run_times": {"this_property": ["r²SCAN+rVV10 single point, 85 runs: from 12 s (12 atoms, 288 k-points) to 4.6 min (24 atoms, 144 k-points) on 16 vCPUs, summing to 98 min.", "r²SCAN DFPT permittivity and Born charges with their ground state (12 atoms, 144 k-points, further k-points of its own for the field's response): 94 s on 16 vCPUs (Intel Xeon).", "phonopy, phonon spectrum and thermal properties from given force constants (12 atoms): 8 s on 4 vCPUs (Intel Xeon).", "phonopy, phonon density of states from given force constants (12 atoms): 4 s on 4 vCPUs (Intel Xeon).", "phonopy, phonon dispersion from given force constants (12 atoms): 2 s on 4 vCPUs (Intel Xeon).", "Together these used 27 vCPU-hours."]}}